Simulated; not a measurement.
{"formula": "Ba2TaN3", "space_group": "C2/c", "property": "Seebeck coefficient against doping and temperature", "of": {"carriers": "holes"}, "method": {"name": "Boltzmann equation at a constant relaxation time, on HSE06's bands with spin–orbit coupling, as our own script fitted them to its levels and r²SCAN's", "program": "The DFT code and BoltzTraP2 26.3.1", "known_error": "In our only tests with gaps over 1 eV in r²SCAN, on three oxides and TiCoSb, whose gaps reach 2.2 eV, it fell short of all 14 measured coefficients, typically by a third."}, "notes": ["BoltzTraP2 interpolated the bands from 109 k-points that symmetry leaves distinct, and misses further points near the edges by about 4 meV.", "Each mass is that of one parabolic band with as many holes and the same conductivity or Seebeck coefficient.", "The values without an axis are for grains of all orientations side by side. In so low a symmetry the axes are the conductivity's principal ones, which are found anew at each doping and temperature.", "While one sign of carrier conducts, the coefficient depends on how the relaxation time changes with energy, and not on its length. The second set of values has scattering in proportion to the density of states, which in doped crystals missed measurements by more, nearly always falling short, and sometimes had the wrong sign.", "Doping only moves the Fermi level in the static crystal's bands, which is crude at 10²¹ per cm³. Phonon drag and polarons are left out, and whether the crystal can be so doped or so heated isn't calculated.", "The remaining notes are on the crystal's structure and ground state.", "One of its competing phases is an azide, and r²SCAN makes azides too stable beside N₂. So an azide can seem stable though the real one would release energy by giving off N₂.", "The gap in r²SCAN is typically 20 to 30% too narrow, by our tests."], "caution": "Some of these results are doubtful; see the notes after them.", "structure": {"cell": {"a": 6.171, "b": 11.853, "c": 13.303, "beta": 91.19}, "sites": [["Ba", "8f", 0.2435, 0.1141, 0.4238], ["Ba", "8f", 0.2495, 0.1977, 0.859], ["Ta", "8f", 0.2403, 0.4972, 0.3336], ["N", "4e", 0, 0.0072, 0.25], ["N", "4e", 0, 0.5599, 0.25], ["N", "8f", 0.1911, 0.3428, 0.3713], ["N", "8f", 0.2255, 0.0903, 0.0503]], "relaxed_in": "r²SCAN", "starting_structure": "a calculated one from the Materials Project"}, "values": {"net_doping_per_cm3": [1e+18, 1e+19, 1e+20, 1e+21], "seebeck_coefficient_microvolt_per_K": {"300 K": [673, 475, 282, 109], "600 K": [758, 559, 362, 170], "900 K": [799, 601, 403, 207]}, "seebeck_coefficient_with_scattering_by_density_of_states_microvolt_per_K": {"300 K": [570, 373, 186, 49], "600 K": [689, 491, 295, 116], "900 K": [750, 552, 354, 166]}, "seebeck_coefficient_by_axis_microvolt_per_K": {"best conducting": {"300 K": [673, 475, 282, 105], "600 K": [756, 558, 360, 169], "900 K": [800, 602, 404, 209]}, "second": {"300 K": [679, 481, 287, 107], "600 K": [752, 554, 356, 161], "900 K": [789, 591, 392, 195]}, "third": {"300 K": [660, 463, 275, 131], "600 K": [772, 574, 377, 188], "900 K": [807, 608, 410, 213]}}, "conductivity_over_relaxation_time_1e18_per_ohm_m_s": {"300 K": [0.011, 0.11, 1.1, 8.3], "600 K": [0.0068, 0.068, 0.67, 5.7], "900 K": [0.0048, 0.048, 0.48, 4.3]}, "conductivity_over_relaxation_time_by_axis_1e18_per_ohm_m_s": {"best conducting": {"300 K": [0.022, 0.22, 2.1, 16], "600 K": [0.013, 0.13, 1.3, 11], "900 K": [0.0093, 0.093, 0.92, 8.3]}, "second": {"300 K": [0.0074, 0.074, 0.71, 5.3], "600 K": [0.0045, 0.045, 0.44, 3.6], "900 K": [0.0031, 0.031, 0.3, 2.6]}, "third": {"300 K": [0.0046, 0.046, 0.43, 3.1], "600 K": [0.0029, 0.029, 0.29, 2.5], "900 K": [0.0022, 0.022, 0.21, 2.0]}}, "fermi_level_below_the_valence_band_top_eV": {"300 K": [-0.13, -0.07, -0.01, 0.07], "600 K": [-0.34, -0.22, -0.1, 0.03], "900 K": [-0.57, -0.39, -0.21, -0.02]}, "conductivity_mass_in_electron_masses": {"300 K": [2.5, 2.5, 2.6, 3.4], "600 K": [4.1, 4.1, 4.2, 4.9], "900 K": [5.8, 5.8, 5.9, 6.5]}, "seebeck_mass_in_electron_masses": {"300 K": [4.0, 4.0, 4.1, 4.0], "600 K": [3.9, 3.9, 3.9, 3.7], "900 K": [3.6, 3.6, 3.5, 3.4]}, "highest_power_factor_over_relaxation_time_1e10_W_per_m_K2_s": {"300 K": 12, "600 K": 17, "900 K": 18}, "doping_at_that_power_factor_per_cm3": {"300 K": 4e+20, "600 K": 8e+20, "900 K": 1e+21}, "seebeck_coefficient_at_that_power_factor_microvolt_per_K": {"300 K": 169, "600 K": 185, "900 K": 207}, "gap_of_these_bands_eV": 2.98}, "ground_state": {"method": "r²SCAN", "program": "dft", "energy_above_hull_meV_per_atom": 0, "magnetic_order": "none"}, "notes_on_the_results": {"notes": ["The bands are r²SCAN's, corrected by a fit to HSE06's own levels at 36 k-points. Near the edges the fit misses a point that is left out of it by about 8 meV, on average.", "The bands have a gap of 2.98 eV, against a gap of 2.38 eV in r²SCAN with spin–orbit coupling.", "Within 0.3 eV of their top, the valence bands have maxima at the zone-boundary point k = (0, 1, 0) (one valley), at the zone-boundary point k = (0, 1, 0) (one valley, 0.03 eV lower), at Γ (one valley, 0.05 eV lower), at a point near k = (0.1, 0.01, 0) (2 valleys, 0.08 eV lower) and further off at other points. Here k is in the reciprocal axes of the conventional cell. Near the valence band's top the fit misses one of HSE06's own levels by 28 meV, so a valley there may be only the fit's, and the holes' masses and coefficients may be well off. Valleys with a barrier of under 15 meV between them count as one.", "The highest power factor is sought among the dopings of 10¹⁷ to 10²¹ per cm³ that give the coefficient the carriers' own sign, and leave the Fermi level within 0.5 eV of the gap. At 900 K it is still rising at one of those limits."]}, "run_times": {"this_property": ["r²SCAN+SOC single point with band energies, 6 runs (24 atoms, 24 k-points): from 17 s (bands at 5 k-points) to 78 s (bands at 63 k-points) on 16 vCPUs (AMD EPYC), summing to 3.6 min.", "Gaussian-process model of a hybrid's correction to the bands, 3 runs: 1 to 3 s each on 4 vCPUs, summing to 5 s.", "HSE06+SOC single point with band energies, 5 runs (24 atoms, 12 k-points, bands at 6 k-points, light settings): 87 to 95 s each on 32 vCPUs (AMD EPYC), summing to 7.5 min.", "BoltzTraP2, band interpolation and Boltzmann transport (24 atoms, 23 bands, 109 irreducible k-points): 6 s on 4 vCPUs (AMD EPYC).", "BoltzTraP2, band interpolation and search for valleys (24 atoms, 23 bands, 109 irreducible k-points): 4 s on 4 vCPUs (AMD EPYC).", "Together these used 5.0 vCPU-hours."]}}